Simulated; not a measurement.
{"formula": "Dy3InN", "space_group": "Pm-3m", "property": "vacancy", "of": {"defect": "N vacancy", "charge": 0}, "method": {"name": "r²SCAN supercell, relaxed in a fixed cell", "program": "our DFT code", "known_error": "In 25 pure metals the vacancy's energy was 0.3 eV from the measured one on average and up to 1.1 eV off; no alloy or metallic compound was checked, and of magnetic compounds only two oxides, whose O vacancies were 0.3 and 0.9 eV too high."}, "notes": ["It is in a supercell of 50 atoms that repeats every 10.7 Å.", "Its cell was run without spin, so no moment was looked for.", "The 4f electrons of Dy are held in the core, so their moments are left out, and their number can't change beside a vacancy.", "In the compound the chemical potential of N is at most its element's, and wherever it is lower, the vacancy costs less by as much.", "The remaining notes are on the crystal's structure and ground state.", "Dy is calculated as trivalent, with its 4f electrons held in the core, so their moment and levels are left out. Its PAW file is pslibrary's, regenerated with an added f projector that was set by agreement with VASP."], "values": {"formation_energy_with_its_atom_put_in_its_element_eV": 4.98, "the_same_with_no_atom_moved_eV": 5.13, "element_as": "N₂ molecules", "change_of_net_moment_without_4f_moments_muB": null}, "structure": {"cell": {"a": 4.791}, "sites": [["Dy", "3c", 0, 0.5, 0.5], ["In", "1a", 0, 0, 0], ["N", "1b", 0.5, 0.5, 0.5]], "relaxed_in": "r²SCAN", "starting_structure": "a measured one from the Crystallography Open Database"}, "ground_state": {"method": "r²SCAN", "program": "our DFT code", "energy_above_hull_meV_per_atom": 0, "magnetic_order_without_4f_moments": "none"}, "notes_on_the_results": {"notes": ["Relaxing moves the nearest atoms: 6 Dy by 0.06 Å outwards.", "A learned potential (PET-OMat) gave DFT its first guess, and found no other low minimum by pushing the atoms around this vacancy."]}, "run_times": {"this_property": ["The learned potential PET-OMat, relaxations of a supercell with a vacancy (49 atoms, 1 defect position): 17 s on 16 vCPUs (Intel Xeon).", "Our DFT code, r²SCAN relaxation in a fixed cell, 2 runs (18 k-points, 4 steps): 38 s (50 atoms) and 41 s (49 atoms) on 16 vCPUs (Intel Xeon).", "Our DFT code, r²SCAN single point, 3 runs: from 28 s (49 atoms, 18 k-points) to 4.2 min (49 atoms, 150 k-points) on 16 vCPUs (Intel Xeon), summing to 5.2 min.", "Our DFT code, r²SCAN single point (5 atoms, 180 k-points): 10 s on 4 vCPUs (Intel Xeon).", "Together these used 1.8 vCPU-hours.", "Its runs, timed or not, include those on the perfect crystal, but not any shared ones behind its element's energy."]}}